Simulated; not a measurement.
{"formula": "Ti4BiSb", "space_group": "I4mm", "property": "optical response and colour of a metal", "method": {"name": "r²SCAN", "program": "dft", "known_error": "In our tests on 21 metals, its reflectance near 633 nm missed the measured one by 4 percentage points in the median, but by 19 to 28 in copper, TiN and AuAl₂, and in an earlier test by 38 in VN."}, "notes": ["The spectrum is that of independent particles, without local fields or spin–orbit coupling. The free electrons' damping isn't calculated, but taken as 0.1 eV. The transitions between bands are smeared by 0.1 eV, and their lifetimes, which would smooth peaks and dips, are left out.", "A reflectance is a flat surface's at normal incidence, and the colour is that of its mirror reflection in daylight. They and ε are means over polarisations. The film is free-standing and has that mean ε, and the sunlight is AM1.5G. The sphere is far smaller than the wavelength, and a value for a range is a mean over photon energy.", "These are the figures of the magnetic order that is given, and can change much with that order. The plasma energy and colour can be far off if the moments are false.", "The lowest plasmon is taken as the first energy at which ε₁ rises through zero with an ε₂ under 2, or under 5 if that zero is sharp. The strongest peak of energy loss can lie far higher. Over 8 eV ε₁ often grazes zero, so the plasmon can be many eV wide, and another zero could have counted. Its energy hasn't been tested against measurement.", "The remaining notes are on the crystal's structure and ground state.", "r²SCAN can give a metal moments that are too large, or that the real one lacks, and can choose the wrong order."], "values": {"unscreened_plasma_energy_of_free_electrons_eV": 2.12, "least_unscreened_plasma_energy_over_polarisations_eV": 1.0, "polarisation_of_plasmon_and_onset": "across c", "lowest_plasmon_eV": 17.06, "interband_onset_eV": null, "reflectance_percent": {"450 nm": 40, "550 nm": 43, "633 nm": 48, "650 nm": 48}, "permittivity_at_633_nm": {"ε1": 1.7, "ε2": 16}, "interband_ε2": {"0.5 eV": 49, "0.75 eV": 48, "1 eV": 38, "1.25 eV": 29, "1.5 eV": 22, "2 eV": 15, "3 eV": 13, "5 eV": 11}, "colour_CIELAB": {"L*": 72, "a*": 4, "b*": 4, "C*": 5}, "sunlight_absorbed_by_an_opaque_piece_percent": 48, "daylight_through_a_10_nm_film_percent": 33, "width_of_hyperbolic_range_eV": 0.0, "absorption_of_a_small_sphere_in_water_um2_per_um3": {"400 to 700 nm": 15, "700 to 1350 nm": 5.8}, "mean_interband_ε2_from_800_to_2500_nm": 37}, "structure": {"cell": {"a": 4.043, "c": 14.608}, "sites": [["Ti", "2a", 0, 0, 0], ["Ti", "2a", 0, 0, 0.3227], ["Ti", "4b", 0, 0.5, 0.1543], ["Bi", "2a", 0, 0, 0.8029], ["Sb", "2a", 0, 0, 0.5156]], "relaxed_in": "r²SCAN", "starting_structure": "a calculated one from the Open Quantum Materials Database"}, "ground_state": {"method": "r²SCAN", "program": "dft", "energy_above_hull_meV_per_atom": 20, "magnetic_order": "ferrimagnetic"}, "notes_on_the_results": {"notes": ["The free electrons' plasma energy is 2.12 eV (2.5 across c and 1.0 along c). The plasmon is given for light polarised across c, where the crystal conducts best. That polarisation's ε₁ first rises through zero at 0.33 eV, but with an ε₂ of 57 that is too damped to count as a plasmon. The lowest zero that is sharp, or has little loss, is the plasmon at 17.06 eV.", "Up to 8 eV, the mean ε₂ of the transitions between bands has a local peak of 52 at 0.6 eV. For light polarised across c, the ε₂ of the transitions between bands is already over 1 at 0.3 eV, the lowest energy that is looked at, so no onset is given. A clear window, in which it stays under 1 just above the plasmon, is looked for only where the plasmon lies under 5 eV.", "The absorption of a small sphere of it in water has no strong, clear peak between 0.5 and 5 eV, but rises to 42 μm² per μm³ by 5 eV. The sphere's plasmon needs ε₁ near −3.5 and a small ε₂.", "From 5.06 eV to 6.26 eV, ε₁ is negative for one polarisation and positive for another, and that is the widest of several such stretches. But to count as hyperbolic it has to be larger in size than ε₂ in both, and no such range is 0.05 eV wide. Within that stretch it comes nearest at 5.96 eV, where ε is −3.1 + 8.2i across c and 4.1 + 10i along c."]}, "run_times": {"this_property": ["r²SCAN single point with independent-particle optics (6 atoms, 784 k-points, 392-point k-mesh for the optics, 96 bands, k·p interpolation between the k-points, spin-polarised): 1.9 min on 4 vCPUs (AMD EPYC)."]}}